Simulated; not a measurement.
{"material": "amorphous SiO₂/largely crystalline HfO₂ with an oxide layer of Po", "family": "dipole layers between amorphous silica and largely crystalline hafnia", "design": {"dopant": "Po", "codopant": null, "share": 50}, "added_cations_1e14_per_cm2": {"Po": 7.26}, "method": "Learned potentials made this structure. NEP89 quenched the two films, and PET-MAD relaxed them, and then, with every mass set to 25 u, melted the middle of the stack at 5000 K, held it at 3200 K for 4.5 ps, cooled it to 1400 K in 9 ps and then to 100 K, and relaxed it. r²SCAN at 500 eV (PAW, Γ point, dipole correction) then relaxed it for up to 12 steps, towards 0.12 eV/Å. Atoms tagged 0 stayed where the potentials put them, and those tagged 2 moved as one body. The undoped stacks' and crystalline oxides' values were calculated beforehand in the DFT code, with the same PAW files. A threshold shift is the vacuum step of a blank, which is the same stack with a layer of HfO₂, less this stack's.", "check_against_measurements": "This method missed its check: for six elements, differences between mean shifts were 0.32 V off, where 0.25 was allowed and predicting no change gives 0.44. That supports a large change's direction, and not its size. The other quantities are unchecked. No measured shift was compared for Po.", "limits": "There is no silicon channel, gate metal or fixed charge, and the layer was put at the interface by hand. The potentials have no explicit long-range electrostatics. PET-MAD's energies favour large dipoles more than r²SCAN's do, so it probably exaggerates differences between layers. The slab's free faces can set its gap. The melt's height is fixed by an assumed volume for each oxide, which the added thickness mostly repeats.", "note": "This is one small glass. Its step scatters from glass to glass by 0.6 to 1.2 V, depending on the layer, so only the mean of many is a prediction. A state's shares are as the DFT code divides it among the atoms, and another division would give other shares.", "zero_of_the_shifts": "The blank only adds HfO₂ to HfO₂, which should shift nothing, yet its vacuum step lies 0.26 ± 0.05 V from that of the stack with no layer, for an unknown cause. So the zero of these shifts is unsure by about that much, and those from the blank were mostly more negative than the measured ones.", "threshold_shift_of_all_cells_V": {"mean": -0.785, "standard_error": 0.059, "cells": 126, "mean_from_the_stack_with_no_layer": -0.517}, "r2SCAN": {"vacuum_step_hafnia_less_silica_eV": -1.159, "slab_gap_eV": 3.098, "highest_filled_state_shares": {"O": 0.85, "Si": 0.0, "Hf": 0.04, "Po": 0.11}, "lowest_empty_state_shares": {"O": 0.47, "Si": 0.01, "Hf": 0.02, "Po": 0.49}, "threshold_shift_V": -0.459, "largest_force_left_eV_per_angstrom": 0.323, "dopants": {"Po": {"effective_coordination_number": 4.61, "oxygen_bond_angstrom": 2.141, "share_of_its_oxygens_on_Si": 0.29, "share_of_its_oxygens_on_Hf": 0.68}}, "Si_O_Si_bridges": 41, "oxygens_on_one_Si": 15, "O_O_bonds": 0}, "structure_from_the_learned_potentials": {"cell_angstrom": [10.5, 10.5, 30.0], "elements": "O O O O O O Si Si O Si Si O Si Si O O O Si O O O O O Si O Si O O O O O O Si O O Si Si Si O Si O O O O Si O O O Si O O Si Si Si O Si O O O Si O Si O O O Si O O O Si O O O Hf O Hf O O Hf O O O O O Hf Hf O O O O O O Hf O Hf O O O O Hf O O O O O O Hf Hf Hf Hf O O Hf O O O Hf Hf O O O Hf O O O Hf Hf Hf O Hf O O O Hf Hf O O Hf O O O O O Hf Po O O O Po Po O O O O Po O O O Po O O Po O O O Po Po O", "tags": "010010110101110000001111100001100101110110010101000011100010001111111111211221122212122212112112111122211112121122222122212122222121121112112111111111111111111111111111", "positions_angstrom": [[6.141, 8.973, 7.63], [3.16, 2.221, 20.182], [9.391, 1.949, 9.39], [10.166, 5.298, 6.584], [1.205, 7.717, 10.132], [6.963, 2.756, 8.743], [8.325, 3.227, 9.531], [1.903, 4.456, 12.496], [1.742, 6.793, 5.812], [4.578, 9.043, 10.921], [8.683, 5.002, 7.19], [8.581, 0.234, 11.432], [7.226, 3.668, 14.867], [3.326, 0.064, 15.759], [5.403, 3.307, 6.785], [3.148, 7.397, 7.989], [1.824, 9.548, 8.313], [3.17, 6.574, 6.584], [3.683, 3.306, 8.763], [4.172, 9.455, 9.379], [3.361, 4.336, 13.287], [8.272, 1.114, 16.382], [7.941, 5.911, 12.712], [3.098, 2.878, 10.214], [5.444, 7.611, 10.39], [0.199, 6.823, 6.334], [8.494, 9.266, 6.906], [4.538, 7.1, 5.856], [6.724, 8.22, 5.335], [3.721, 10.345, 11.749], [2.334, 1.434, 10.214], [7.877, 6.436, 6.969], [0.592, 8.653, 8.9], [0.2, 7.174, 16.683], [10.077, 9.801, 9.384], [9.014, 0.402, 9.873], [7.473, 7.252, 13.546], [7.39, 9.904, 12.204], [7.638, 0.006, 9.144], [7.133, 4.698, 11.99], [7.916, 8.399, 12.506], [3.407, 5.007, 6.836], [8.854, 4.558, 8.764], [8.404, 7.412, 14.894], [5.357, 8.448, 6.273], [8.847, 3.599, 14.668], [4.016, 9.436, 6.615], [0.112, 9.963, 16.565], [8.147, 7.855, 6.124], [7.968, 3.675, 6.505], [6.979, 1.038, 6.797], [7.304, 10.127, 7.618], [2.359, 0.668, 11.668], [5.019, 6.1, 10.105], [2.136, 6.466, 15.033], [4.506, 4.257, 7.751], [0.11, 7.644, 7.736], [5.345, 5.358, 8.665], [2.496, 1.874, 12.808], [3.329, 9.028, 8.064], [9.567, 7.525, 5.356], [6.842, 2.643, 7.133], [8.028, 3.694, 11.068], [0.686, 3.943, 13.49], [6.601, 3.885, 13.323], [10.474, 3.538, 14.928], [3.391, 5.95, 10.272], [5.286, 7.819, 18.631], [5.852, 5.208, 11.195], [2.358, 6.971, 11.031], [0.95, 10.49, 12.121], [1.999, 3.824, 10.997], [10.394, 3.456, 24.663], [10.499, 8.639, 18.176], [3.444, 7.671, 20.572], [10.392, 10.146, 23.138], [5.142, 9.028, 22.851], [9.258, 10.386, 18.819], [2.003, 5.753, 17.004], [5.142, 6.306, 22.651], [5.143, 3.776, 22.841], [6.89, 3.457, 24.661], [3.122, 4.149, 16.997], [8.642, 9.031, 22.845], [5.131, 1.397, 20.526], [6.892, 4.895, 23.132], [10.395, 6.262, 24.603], [10.39, 1.013, 24.615], [5.213, 2.781, 18.826], [1.641, 9.026, 22.846], [2.09, 7.365, 18.394], [3.487, 5.213, 20.934], [1.641, 7.554, 24.235], [5.179, 0.13, 18.998], [9.923, 1.189, 17.315], [8.643, 3.781, 22.849], [3.18, 1.002, 17.055], [6.951, 2.41, 20.707], [6.937, 4.818, 15.966], [3.232, 2.631, 18.163], [5.15, 1.055, 22.654], [8.642, 6.308, 22.649], [3.389, 8.702, 24.665], [3.349, 10.375, 20.956], [1.394, 9.962, 19.112], [10.398, 2.383, 20.878], [6.977, 3.766, 19.252], [1.642, 2.307, 24.24], [5.2, 6.402, 20.413], [5.142, 7.555, 24.238], [8.582, 7.762, 18.439], [6.798, 7.717, 20.611], [10.394, 4.893, 23.132], [3.393, 6.259, 24.607], [1.647, 6.303, 22.649], [10.39, 8.703, 24.662], [3.392, 10.14, 23.137], [6.675, 0.426, 15.462], [6.892, 6.263, 24.606], [6.893, 8.704, 24.664], [8.643, 1.061, 22.654], [1.472, 1.003, 20.529], [1.644, 3.774, 22.845], [4.285, 6.469, 16.202], [3.394, 3.454, 24.662], [3.393, 4.892, 23.132], [8.641, 7.558, 24.234], [5.144, 2.309, 24.236], [3.395, 1.012, 24.606], [8.714, 1.084, 20.548], [1.638, 1.054, 22.657], [6.965, 10.479, 20.978], [8.75, 2.481, 18.811], [6.892, 10.146, 23.139], [10.372, 3.759, 19.444], [10.32, 10.391, 21.126], [6.72, 5.017, 20.906], [8.643, 2.308, 24.24], [5.843, 5.426, 18.548], [8.728, 4.954, 18.969], [6.897, 1.014, 24.614], [1.408, 4.97, 18.866], [4.666, 0.376, 14.938], [1.782, 6.292, 20.428], [8.71, 6.686, 20.299], [3.381, 8.021, 11.738], [5.978, 7.219, 14.186], [6.322, 2.423, 15.296], [6.846, 9.296, 18.836], [4.386, 2.543, 13.142], [2.154, 0.147, 14.657], [1.045, 2.215, 18.538], [3.361, 8.972, 16.206], [4.483, 2.784, 11.127], [0.255, 10.451, 14.131], [0.058, 5.099, 21.011], [6.531, 9.324, 16.719], [0.636, 8.47, 13.951], [3.745, 7.671, 14.575], [0.299, 2.086, 15.549], [0.412, 4.677, 16.023], [3.347, 9.084, 19.062], [0.152, 7.611, 20.042], [5.988, 9.778, 11.46], [1.62, 6.061, 12.204], [6.264, 6.592, 16.82], [10.395, 6.736, 14.715], [7.312, 0.113, 13.657]]}, "structure_after_r2SCAN": {"cell_angstrom": [10.5, 10.5, 30.0], "elements": "O O O O O O Si Si O Si Si O Si Si O O O Si O O O O O Si O Si O O O O O O Si O O Si Si Si O Si O O O O Si O O O Si O O Si Si Si O Si O O O Si O Si O O O Si O O O Si O O O Hf O Hf O O Hf O O O O O Hf Hf O O O O O O Hf O Hf O O O O Hf O O O O O O Hf Hf Hf Hf O O Hf O O O Hf Hf O O O Hf O O O Hf Hf Hf O Hf O O O Hf Hf O O Hf O O O O O Hf Po O O O Po Po O O O O Po O O O Po O O Po O O O Po Po O", "tags": "010010110101110000001111100001100101110110010101000011100010001111111111211221122212122212112112111122211112121122222122212122222121121112112111111111111111111111111111", "positions_angstrom": [[6.141, 8.973, 7.63], [3.268, 1.991, 19.87], [9.391, 1.949, 9.39], [10.166, 5.298, 6.584], [1.204, 7.719, 10.122], [6.963, 2.756, 8.743], [8.332, 3.213, 9.503], [1.917, 4.4, 12.365], [1.742, 6.793, 5.812], [4.612, 9.014, 10.898], [8.683, 5.002, 7.19], [8.616, 0.252, 11.414], [7.305, 3.51, 14.727], [3.376, -0.077, 15.547], [5.403, 3.307, 6.785], [3.148, 7.397, 7.989], [1.824, 9.548, 8.313], [3.17, 6.574, 6.584], [3.683, 3.306, 8.763], [4.172, 9.455, 9.379], [3.345, 4.311, 13.196], [8.31, 0.984, 16.142], [8.057, 5.818, 12.579], [3.179, 2.791, 10.188], [5.443, 7.587, 10.372], [0.199, 6.823, 6.334], [8.494, 9.266, 6.906], [4.538, 7.1, 5.856], [6.724, 8.22, 5.335], [3.79, 10.266, 11.766], [2.458, 1.34, 10.171], [7.877, 6.436, 6.969], [0.592, 8.653, 8.9], [0.436, 7.009, 16.438], [10.077, 9.801, 9.384], [9.024, 0.407, 9.85], [7.61, 7.192, 13.357], [7.457, 9.815, 12.102], [7.638, 0.006, 9.144], [7.147, 4.644, 11.928], [8.04, 8.311, 12.28], [3.407, 5.007, 6.836], [8.854, 4.558, 8.764], [8.558, 7.338, 14.69], [5.357, 8.448, 6.273], [8.912, 3.407, 14.454], [4.016, 9.436, 6.615], [0.087, 9.746, 16.195], [8.147, 7.855, 6.124], [7.968, 3.675, 6.505], [6.979, 1.038, 6.797], [7.304, 10.127, 7.618], [2.437, 0.592, 11.629], [5.015, 6.078, 10.095], [2.283, 6.383, 14.736], [4.506, 4.257, 7.751], [0.11, 7.644, 7.736], [5.345, 5.358, 8.665], [2.544, 1.778, 12.792], [3.329, 9.028, 8.064], [9.567, 7.525, 5.356], [6.842, 2.643, 7.133], [8.026, 3.619, 11.041], [0.682, 3.833, 13.274], [6.6, 3.839, 13.246], [10.53, 3.362, 14.704], [3.389, 5.928, 10.245], [5.438, 7.577, 18.353], [5.849, 5.195, 11.188], [2.347, 6.947, 10.989], [1.008, 10.41, 11.952], [2.052, 3.728, 10.909], [10.614, 3.14, 24.26], [10.511, 8.46, 17.844], [3.635, 7.42, 20.317], [10.612, 9.83, 22.735], [5.363, 8.712, 22.448], [9.31, 10.148, 18.473], [2.296, 5.464, 16.607], [5.362, 5.99, 22.248], [5.363, 3.461, 22.438], [7.11, 3.141, 24.258], [3.385, 3.875, 16.44], [8.862, 8.716, 22.442], [5.189, 1.187, 20.137], [7.112, 4.579, 22.728], [10.615, 5.946, 24.2], [10.61, 0.697, 24.212], [5.293, 2.597, 18.494], [1.861, 8.711, 22.443], [2.654, 6.796, 18.092], [3.739, 4.877, 20.522], [1.862, 7.238, 23.832], [5.327, -0.139, 18.684], [10.01, 0.993, 16.981], [8.863, 3.466, 22.446], [3.255, 0.891, 16.813], [7.085, 2.103, 20.272], [7.154, 4.672, 15.831], [3.278, 2.575, 17.874], [5.37, 0.74, 22.251], [8.862, 5.993, 22.246], [3.609, 8.386, 24.262], [3.512, 10.114, 20.556], [1.567, 9.62, 18.659], [10.585, 2.12, 20.512], [7.124, 3.525, 18.872], [1.862, 1.992, 23.837], [5.395, 6.157, 20.082], [5.362, 7.24, 23.835], [8.654, 7.514, 18.079], [7.018, 7.423, 20.275], [10.614, 4.577, 22.729], [3.613, 5.944, 24.204], [1.867, 5.988, 22.246], [10.611, 8.388, 24.259], [3.612, 9.825, 22.734], [6.674, 0.263, 15.342], [7.112, 5.947, 24.203], [7.113, 8.389, 24.261], [8.863, 0.745, 22.251], [1.646, 0.669, 20.121], [1.864, 3.458, 22.442], [4.467, 6.302, 15.89], [3.614, 3.138, 24.259], [3.613, 4.576, 22.729], [8.862, 7.243, 23.83], [5.364, 1.993, 23.833], [3.615, 0.696, 24.203], [8.88, 0.855, 20.194], [1.858, 0.738, 22.254], [7.242, 10.133, 20.593], [8.926, 2.259, 18.458], [7.113, 9.831, 22.736], [10.566, 3.484, 19.082], [10.506, 10.092, 20.704], [6.959, 4.741, 20.532], [8.863, 1.992, 23.837], [6.024, 5.216, 18.229], [8.92, 4.717, 18.648], [7.117, 0.698, 24.211], [1.788, 4.436, 18.471], [4.688, 0.278, 14.682], [2.079, 5.954, 20.016], [8.948, 6.393, 19.963], [3.388, 7.959, 11.739], [6.104, 7.16, 13.956], [6.351, 2.299, 15.144], [7.024, 9.029, 18.632], [4.379, 2.542, 13.138], [2.176, -0.182, 14.474], [1.15, 1.881, 18.186], [3.535, 8.844, 16.04], [4.549, 2.709, 11.128], [0.281, 10.232, 13.896], [0.289, 4.843, 20.588], [6.624, 9.089, 16.439], [0.629, 8.263, 13.606], [3.899, 7.59, 14.379], [0.364, 1.875, 15.239], [0.554, 4.444, 15.808], [3.552, 8.759, 18.722], [0.42, 7.244, 19.492], [6.041, 9.73, 11.402], [1.575, 5.983, 12.082], [6.428, 6.465, 16.565], [10.51, 6.582, 14.507], [7.403, -0.1, 13.6]]}, "run_times": ["melt and quench of 2 cells with the learned potential PET-MAD, 64 runs (168 atoms): 2,073 to 5,626 s each on 4 vCPUs (AMD EPYC, Intel Xeon).", "r²SCAN relaxation, 128 runs (168 atoms): 518 to 2,267 s each on 16 vCPUs (AMD EPYC, Intel Xeon).", "HSE06 single point, 4 runs (168 atoms): 678 to 897 s each on 16 vCPUs (AMD EPYC)."]}